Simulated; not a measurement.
{"property": "XPS core-level shifts at a defect", "host": "monoclinic ZrO₂", "formula": "ZrO2", "space_group": "P2_1/c", "defect": "Sr on a site of Zr next to Ti on a site of Zr", "symbol": "Sr_Zr–Ti_Zr(-2)", "charge": -2, "series": ["Core-level shifts of Sr in monoclinic ZrO₂", "Core-level shifts of Ti in monoclinic ZrO₂", "Core-level shifts of the host's atoms around a guest on a site of Zr next to Ti on a site of Zr in monoclinic ZrO₂"], "method": "Every value is calculated by DFT, and not measured, in the plane-wave PAW program VASP 6.6.1. The cell has 144 sites, on a lattice from r²SCAN in our DFT code, with one mean-value k-point, a cutoff of 410 eV and the PAW files O, Sr_sv, Ti_sv and Zr_sv. The start is the lowest state of this charge in an earlier search of many sites, shapes and spins, in r²SCAN and HSE06. Its relaxation is in the meta-GGA r²SCAN, as a closed shell. That state's bonds, charges and core levels are used to choose at most three atoms, within 5.5 Å of the defect. On that structure, r²SCAN, the screened hybrid HSE06 and the GGA PBEsol give each one's binding energy as the difference of two total energies (ΔSCF), without and with a whole core hole. Its electron leaves the cell, the valence electrons relax, and the atoms and the other core electrons are held. The hole has no spin, and there is no spin–orbit coupling. Such an energy holds a constant of the PAW file, so only its shift is given, from a reference in the same supercell. Our own code aligns each cell with the perfect one by its far atoms' core levels, and takes out the potential of a charged defect's images, as Kumagai and Oba's point charges (Phys. Rev. B 89, 195205) in the crystal's calculated static permittivity. Bader charges are from critic2, with the smooth valence density summed in the whole density's basins, so they can differ from all-electron ones. The warm-ups start from neutral atoms' density, which in a charged cell draws a harmless warning from VASP's mixer (BRMIX).", "definitions": "A positive shift is to a higher binding energy. It's that between two peaks of one sample, with one Fermi level, in the limit of few defects. A defect that moves the Fermi level also moves all the peaks together, which isn't counted. A charged defect's own potential is counted, with no screening by free carriers or by a nearby defect of the other sign. The initial-state part is from the Kohn–Sham core level in the ground state, and the screening part is the rest, which is negative where the electrons screen the hole better than at the reference. The final state is the one that an SCF with a closed shell reached, and there are no satellites, widths or intensities. Few atoms lie beside a dilute defect, so a shift doesn't show that its peak could be seen. A small v is a vacancy.", "lab_check": "This method missed its lab check, whose mark was a mean miss of 25%. On 36 shifts of a host's atom with one or two known bonds changed, r²SCAN's mean miss was 0.63 eV, or 56% of the measured shifts' mean size (59% in HSE06 and 52% in PBEsol). Of the 34 that were measured at 0.3 eV or more, it gave 33 the right sign and 1 almost no shift, but it gave the smaller shift of Si–H in silicon the wrong sign. All are lines of O, C, Si, Ge or As, so no metal's line was checked, and none was measured at a lone defect in a bulk crystal. They are of the same bond at a surface, at an interface or in a film, where its strain, screening and charge differ. Our shift was too large in 13 of the 14 where our defect was charged (mostly O–H), and too small in 15 of the 22 where it was neutral. On 6 shifts between two forms of a guest, mostly in heavily doped or implanted samples, r²SCAN's mean miss was 2.55 eV (89%), with every sign right. Most of that miss is from two shifts in SiO₂ between forms of opposite charge, which it made about 2.5 times too large.", "known_error": "In our tests in r²SCAN, a cell about twice as large moved 35 shifts at 16 charged defects by a mean 0.02 eV (1.5% of their mean size) and at most 0.08, and 12 shifts at 6 neutral ones by a mean 0.04 eV (6%) and at most 0.15, at a deep defect in silicon. A cutoff of 600 eV with harder PAW files for the light elements moved 20 shifts by a mean 0.01 eV (0.7%). Like atoms' core levels in the perfect cells differ by up to 0.04 eV, and mostly by under 0.01, so a shift of under 0.1 eV means little. Searching 61 defects again, with three times the random moves, found a lower state at 7 of their 183 stable charges (4%).", "lines": [{"line": "Sr 3d", "atom": "Sr1", "which": "the defect's own Sr", "neighbours_in_r²SCAN": "7 O at 2.29 to 2.51 Å", "Bader_charge_in_r²SCAN_e": 1.59, "against": "the line of Sr_Zr(-2) in the same crystal", "shift_eV": {"r²SCAN": 0.35, "HSE06": 0.36, "PBEsol": 0.34}, "agreement_between_methods": "The three methods agree on the sign. They span 0.02 eV, or 6% of their mean size.", "parts_in_r²SCAN_eV": {"initial_state": 0.34, "screening": 0.01}, "alignment_and_images_included_in_r²SCAN_eV": -0.03, "reference_sites_in_r²SCAN": [{"neighbours": "7 O at 2.28 to 2.47 Å", "Bader_charge_e": 1.58}]}, {"line": "Ti 2p", "atom": "Ti2", "which": "the defect's own Ti", "neighbours_in_r²SCAN": "6 O at 1.78 to 2.19 Å", "Bader_charge_in_r²SCAN_e": 2.29, "against": "the line of Ti_Zr(0) in the same crystal", "shift_eV": {"r²SCAN": -0.57, "HSE06": -0.6, "PBEsol": -0.55}, "agreement_between_methods": "The three methods agree on the sign. They span 0.05 eV, or 9% of their mean size.", "parts_in_r²SCAN_eV": {"initial_state": -0.83, "screening": 0.26}, "alignment_and_images_included_in_r²SCAN_eV": -0.35, "reference_sites_in_r²SCAN": [{"neighbours": "7 O at 1.88 to 2.33 Å", "Bader_charge_e": 2.31}]}, {"line": "O 1s", "atom": "O3", "which": "the O whose bonds the defect changes most, or one of several such, which is on or near a site of its own, 1.8 Å from the nearest part of the defect", "neighbours_in_r²SCAN": "1 Ti at 1.78 Å, 1 Zr at 2.15 Å and 1 Sr at 2.38 Å", "Bader_charge_in_r²SCAN_e": -1.19, "against": "the line of O on the same kind of site in the perfect crystal", "shift_eV": {"r²SCAN": -0.39, "HSE06": -0.4, "PBEsol": -0.4}, "shift_from_the_mean_line_of_all_its_sites_eV": {"r²SCAN": -0.62, "HSE06": -0.65, "PBEsol": -0.62}, "agreement_between_methods": "The three methods agree on the sign. They span 0.01 eV, or 3% of their mean size.", "parts_in_r²SCAN_eV": {"initial_state": -0.21, "screening": -0.18}, "alignment_and_images_included_in_r²SCAN_eV": -0.4, "reference_sites_in_r²SCAN": [{"share": 0.5, "neighbours": "4 Zr at 2.15 to 2.27 Å", "Bader_charge_e": -1.36, "shift_from_the_mean_eV": 0.22}, {"is_this_atom's": true, "share": 0.5, "neighbours": "3 Zr at 2.05 to 2.16 Å", "Bader_charge_e": -1.3, "shift_from_the_mean_eV": -0.22}]}], "structure_in_r²SCAN": {"shape": "One Sr lies on a 7-fold site of Zr, with 7 O at 2.29 to 2.51 Å. One Ti lies on a 7-fold site of Zr, with 6 O at 1.78 to 2.19 Å. Those two atoms are 3.77 Å apart.", "largest_force_eV_per_Å": 0.03, "nearest_and_most_shifted_atoms": {"columns": "atom, x, y and z (Å from the defect's middle), Bader charge (e), and initial-state shift (eV; O 1s, Sr 3d, Ti 2p and Zr 3d) from its own site in the perfect crystal, or for one of the defect's own atoms from its reference", "rows": ["Sr1 1.348 -1.289 -0.258 +1.59 +0.34", "Ti2 -1.348 1.289 0.258 +2.29 -0.83", "O3 -0.635 -0.039 -0.684 -1.19 -0.21", "O4 0.233 2.319 0.459 -1.25 +0.02", "O5 -0.654 0.535 1.999 -1.28 -0.06", "O6 -2.104 2.525 -1.210 -1.34 -0.29", "O7 -2.955 0.129 1.051 -1.35 -0.34", "O8 -2.533 2.757 1.362 -1.35 -0.26", "O9 0.251 -3.167 0.466 -1.28 -0.90", "O10 2.265 0.231 1.262 -1.35 -0.65", "O11 0.589 -2.123 -2.378 -1.30 -0.76", "O12 2.700 0.262 -1.582 -1.34 -0.54", "O13 3.140 -2.615 -1.395 -1.36 -0.72", "O14 2.687 -2.559 1.448 -1.35 -0.69", "O15 -2.865 -0.055 -1.755 -1.31 -0.98", "Zr16 1.080 1.630 2.355 +2.65 -0.33", "Zr17 -1.454 -4.064 0.140 +2.63 -0.53"]}, "references": {"Sr_Zr(-2)": "One Sr lies on a 7-fold site of Zr, with 7 O at 2.28 to 2.47 Å.", "Ti_Zr(0)": "One Ti lies on a 7-fold site of Zr, with 7 O at 1.88 to 2.33 Å."}, "primitive_cell_Å": ["5.1534 0.0000 -0.0098", "0.0000 5.2249 0.0000", "-0.8617 0.0000 5.2606"], "supercell_matrix": [[-1, -2, -1], [1, -2, 1], [-2, 1, 1]], "nearest_image_Å": 12.5}, "run_times": ["r²SCAN relaxation in VASP, with core levels and a triplet's single point, 3 runs (144 atoms): 872 to 2,408 s each on 16 vCPUs (AMD EPYC).", "r²SCAN relaxation of the perfect cell in VASP, with core levels and Bader charges (144 atoms): 405 s on 16 vCPUs (AMD EPYC).", "r²SCAN single point in VASP, and its Bader charges in critic2, 4 runs (144 atoms): 231 to 312 s each on 16 vCPUs (AMD EPYC, Intel Xeon).", "r²SCAN single points without a core hole and with each, in VASP, from a semilocal warm-up, 4 runs (144 atoms): 569 to 1,216 s each on 16 vCPUs (AMD EPYC, Intel Xeon).", "HSE06 single point without a core hole, in VASP, from a semilocal warm-up, 4 runs (144 atoms): 667 to 1,408 s each on 16 vCPUs (AMD EPYC, Intel Xeon).", "HSE06 single point with a core hole, in VASP, from a semilocal warm-up, 7 runs (144 atoms): 1,145 to 8,029 s each on 16 vCPUs (AMD EPYC, Intel Xeon).", "PBEsol single points without a core hole and with each, in VASP, from a semilocal warm-up, 4 runs (144 atoms): 274 to 805 s each on 16 vCPUs (AMD EPYC, Intel Xeon).", "PBEsol single point without a core hole, in VASP, from a semilocal warm-up (144 atoms): 140 s on 16 vCPUs (AMD EPYC)."]}